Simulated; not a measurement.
{"formula": "BaMnO3", "space_group": "P6_3/mmc", "property": "shifts of the vibrations at Γ with pressure", "method": {"name": "harmonic modes at Γ, from force constants by displacements in r²SCAN+U, in cells with 2% less and more volume, with the shape and atoms relaxed, in the same magnetic order", "program": "The DFT code, with our own scripts for the modes and their slopes", "known_error": "We haven't tested a magnet's slopes against measurement, but in 14 insulators without moments, half of 62 measured slopes, all under 10 cm⁻¹ per GPa, were met within 0.4."}, "notes": ["A Grüneisen parameter is −d ln ν/d ln V, and a slope is that times the frequency over the bulk modulus, both at zero pressure and 0 K.", "Under 50 cm⁻¹ neither a Grüneisen parameter nor a slope counts as a value, since a small error in the forces can change them much.", "In our tests, two codes' Grüneisen parameters differed by up to 0.15 for lines above 170 cm⁻¹, and mostly by up to 0.4 for those from 90 to 150, and none under 90 was compared. For a line near 90 cm⁻¹ that pressure softens fast, they were −5.9 and −4.4.", "Polar modes are taken at their transverse frequencies.", "The magnetic order lowers the symmetry, and so splits some lines. Their means are given.", "The remaining notes are on the crystal's structure and ground state.", "In our tests on oxides, the gap in r²SCAN with a U missed measured ones by 0.5 eV on average, and was about as often too wide as too narrow.", "r²SCAN+U can choose the wrong magnetic order, or give one to a crystal that really has none."], "caution": "Some of these results are doubtful; see the notes after them.", "values": {"highest_mode_slope_cm-1_per_GPa": 3.7, "highest_mode_gruneisen_parameter": 0.51, "least_gruneisen_parameter_of_modes_from_50_cm-1": 0.18, "modes": [{"frequency_cm-1": 20, "symmetry": "A2u", "allowed_in": "infrared", "gruneisen_parameter": null, "slope_cm-1_per_GPa": null, "kinetic_energy_and_motion": "Ba 43%, Mn 29%, O 28%"}, {"frequency_cm-1": 69, "symmetry": "B1g", "allowed_in": "neither Raman nor infrared", "gruneisen_parameter": 2.9, "slope_cm-1_per_GPa": 2.2, "kinetic_energy_and_motion": "Ba 100%"}, {"frequency_cm-1": 115, "symmetry": "E2g", "allowed_in": "Raman", "gruneisen_parameter": 2.3, "slope_cm-1_per_GPa": 2.9, "kinetic_energy_and_motion": "Ba 100%"}, {"frequency_cm-1": 137, "symmetry": "E1u", "allowed_in": "infrared", "gruneisen_parameter": 3.5, "slope_cm-1_per_GPa": 5.2, "kinetic_energy_and_motion": "Ba 43%, O 29%, Mn 28%"}, {"frequency_cm-1": 142, "symmetry": "A2g", "allowed_in": "neither Raman nor infrared", "gruneisen_parameter": 4.8, "slope_cm-1_per_GPa": 7.5, "kinetic_energy_and_motion": "O 100%"}, {"frequency_cm-1": 257, "symmetry": "E2u", "allowed_in": "neither Raman nor infrared", "gruneisen_parameter": 0.25, "slope_cm-1_per_GPa": 0.7, "kinetic_energy_and_motion": "Mn 97%"}, {"frequency_cm-1": 270, "symmetry": "B1u", "allowed_in": "neither Raman nor infrared", "gruneisen_parameter": 1.65, "slope_cm-1_per_GPa": 4.9, "kinetic_energy_and_motion": "O 100%"}, {"frequency_cm-1": 342, "symmetry": "E2g", "allowed_in": "Raman", "gruneisen_parameter": 1.0, "slope_cm-1_per_GPa": 3.7, "kinetic_energy_and_motion": "O 100%"}, {"frequency_cm-1": 384, "symmetry": "A2u", "allowed_in": "infrared", "gruneisen_parameter": 0.9, "slope_cm-1_per_GPa": 3.8, "kinetic_energy_and_motion": "O 52%, Mn 48%; stretches Mn–O"}, {"frequency_cm-1": 403, "symmetry": "E2u", "allowed_in": "neither Raman nor infrared", "gruneisen_parameter": 0.86, "slope_cm-1_per_GPa": 3.8, "kinetic_energy_and_motion": "O 97%; stretches Mn–O"}, {"frequency_cm-1": 404, "symmetry": "E1u", "allowed_in": "infrared", "gruneisen_parameter": 0.49, "slope_cm-1_per_GPa": 2.1, "kinetic_energy_and_motion": "O 90%"}, {"frequency_cm-1": 420, "symmetry": "E1g", "allowed_in": "Raman", "gruneisen_parameter": 0.75, "slope_cm-1_per_GPa": 3.4, "kinetic_energy_and_motion": "O 100%; stretches Mn–O"}, {"frequency_cm-1": 459, "symmetry": "B2u", "allowed_in": "neither Raman nor infrared", "gruneisen_parameter": 0.18, "slope_cm-1_per_GPa": 0.9, "kinetic_energy_and_motion": "Mn 63%, O 37%"}, {"frequency_cm-1": 538, "symmetry": "E2g", "allowed_in": "Raman", "gruneisen_parameter": 0.62, "slope_cm-1_per_GPa": 3.6, "kinetic_energy_and_motion": "O 100%; stretches Mn–O"}, {"frequency_cm-1": 558, "symmetry": "B1g", "allowed_in": "neither Raman nor infrared", "gruneisen_parameter": 0.61, "slope_cm-1_per_GPa": 3.7, "kinetic_energy_and_motion": "O 100%; stretches Mn–O"}, {"frequency_cm-1": 611, "symmetry": "E1u", "allowed_in": "infrared", "gruneisen_parameter": 0.59, "slope_cm-1_per_GPa": 3.9, "kinetic_energy_and_motion": "O 61%, Mn 39%; stretches Mn–O"}, {"frequency_cm-1": 656, "symmetry": "B2u", "allowed_in": "neither Raman nor infrared", "gruneisen_parameter": 0.7, "slope_cm-1_per_GPa": 5.0, "kinetic_energy_and_motion": "O 63%, Mn 37%; stretches Mn–O"}, {"frequency_cm-1": 667, "symmetry": "A1g", "allowed_in": "Raman", "gruneisen_parameter": 0.51, "slope_cm-1_per_GPa": 3.7, "kinetic_energy_and_motion": "O 100%; stretches Mn–O"}], "bulk_modulus_GPa": 92, "percent_change_of_axes_for_1_percent_of_volume": {"a": 0.37, "c": 0.26}}, "structure": {"cell": {"a": 5.715, "c": 4.842}, "sites": [["Ba", "2c", "1/3", "2/3", 0.25], ["Mn", "2a", 0, 0, 0], ["O", "6h", 0.8517, 0.7034, 0.25]], "relaxed_in": "r²SCAN+U (U = 1.7 eV on Mn)", "starting_structure": "a measured one from the Crystallography Open Database"}, "measured": ["The measured highest Raman-active phonon that isn't an LO mode is 660 cm⁻¹, by Raman scattering, on a single crystal (Stanislavchuk et al., Physical Review B, 2015).", "A measured frequency includes anharmonicity, which a harmonic one leaves out, and a mode that the measurement doesn't see can lie higher."], "ground_state": {"method": "r²SCAN+U", "program": "dft", "energy_above_hull_meV_per_atom": 0, "magnetic_order": "antiferromagnetic"}, "notes_on_the_results": {"notes": ["Those differ slightly, which adds to the error of any difference between the runs, and can by itself fail a check.", "The line at 20 cm⁻¹ would turn imaginary within the range of volume, so its slope holds only close to the relaxed crystal.", "Its harmonic spectrum, by frozen waves, has a mode of 28i cm⁻¹ at M, so the crystal may distort at 0 K, and all of this is for the undistorted structure."]}, "run_times": {"this_property": ["r²SCAN+U relaxation in a fixed cell, 6 runs (20 atoms, 144 k-points, spin-polarised): from 11 s (1 step) to 30 s (4 steps) on 16 vCPUs (AMD EPYC), summing to 1.8 min.", "r²SCAN+U finite-difference Γ-point phonons with their ground state, 2 runs (20 atoms, 60 k-points, spin-polarised): 1.9 to 2.5 min each on 16 vCPUs (AMD EPYC).", "r²SCAN+U finite-difference Γ-point phonons with their ground state (20 atoms, 60 k-points, spin-polarised): 7.8 min on 16 vCPUs (AMD EPYC).", "Together these used 3.8 vCPU-hours."]}}